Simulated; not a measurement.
{"material": "amorphous SiO₂/largely crystalline HfO₂ with an oxide layer of 75% Be and 25% Sr", "family": "dipole layers between amorphous silica and largely crystalline hafnia", "design": {"dopant": "Be", "codopant": "Sr", "share": 25}, "added_cations_1e14_per_cm2": {"Be": 5.44, "Sr": 1.81}, "method": "Learned potentials made this structure. NEP89 quenched the two films, and PET-MAD relaxed them, and then, with every mass set to 25 u, melted the middle of the stack at 5000 K, held it at 3200 K for 4.5 ps, cooled it to 1400 K in 9 ps and then to 100 K, and relaxed it. r²SCAN at 500 eV (PAW, Γ point, dipole correction) then relaxed it for up to 12 steps, towards 0.12 eV/Å. Atoms tagged 0 stayed where the potentials put them, and those tagged 2 moved as one body. The undoped stacks' and crystalline oxides' values were calculated beforehand in the DFT code, with the same PAW files. A threshold shift is the vacuum step of a blank, which is the same stack with a layer of HfO₂, less this stack's.", "check_against_measurements": "This method missed its check: for six elements, differences between mean shifts were 0.32 V off, where 0.25 was allowed and predicting no change gives 0.44. That supports a large change's direction, and not its size. The other quantities are unchecked. No measured shift was compared for Be. Measured with Sr alone, in other stacks: the most negative of five caps of unknown dose (Kirsch et al., Applied Physics Letters, 2008), whose shifts were 0.25 to 0.6 V in size (Sivasubramani et al., VLSI Symposium 2007).", "limits": "There is no silicon channel, gate metal or fixed charge, and the layer was put at the interface by hand. The potentials have no explicit long-range electrostatics. PET-MAD's energies favour large dipoles more than r²SCAN's do, so it probably exaggerates differences between layers. The slab's free faces can set its gap. The melt's height is fixed by an assumed volume for each oxide, which the added thickness mostly repeats.", "note": "This is one small glass. Its step scatters from glass to glass by 0.6 to 1.2 V, depending on the layer, so only the mean of many is a prediction. A state's shares are as the DFT code divides it among the atoms, and another division would give other shares.", "zero_of_the_shifts": "The blank only adds HfO₂ to HfO₂, which should shift nothing, yet its vacuum step lies 0.26 ± 0.05 V from that of the stack with no layer, for an unknown cause. So the zero of these shifts is unsure by about that much, and those from the blank were mostly more negative than the measured ones.", "threshold_shift_of_all_cells_V": {"mean": -0.321, "standard_error": 0.072, "cells": 128, "mean_from_the_stack_with_no_layer": -0.056}, "r2SCAN": {"vacuum_step_hafnia_less_silica_eV": 0.178, "slab_gap_eV": 3.482, "highest_filled_state_shares": {"O": 0.96, "Si": 0.0, "Hf": 0.04, "Be": 0.0, "Sr": 0.0}, "lowest_empty_state_shares": {"O": 0.45, "Si": 0.01, "Hf": 0.51, "Be": 0.02, "Sr": 0.01}, "threshold_shift_V": -1.324, "largest_force_left_eV_per_angstrom": 0.085, "dopants": {"Be": {"effective_coordination_number": 3.57, "oxygen_bond_angstrom": 1.607, "share_of_its_oxygens_on_Si": 0.28, "share_of_its_oxygens_on_Hf": 0.78}, "Sr": {"effective_coordination_number": 6.02, "oxygen_bond_angstrom": 2.608, "share_of_its_oxygens_on_Si": 0.69, "share_of_its_oxygens_on_Hf": 0.62}}, "Si_O_Si_bridges": 42, "oxygens_on_one_Si": 12, "O_O_bonds": 0}, "structure_from_the_learned_potentials": {"cell_angstrom": [10.5, 10.5, 28.0], "elements": "O O O O O O O O O Si O O Si Si O Si Si Si O O O O O O O Si O O O O O Si O O O O O O O O O O Si Si Si O Si O O O Si O O O Si Si O O Si Si Si O Si O Si Si O O Si O Si Si O Hf O O Hf Hf Hf O O Hf Hf O O O O Hf O O O O Hf Hf Hf Hf Hf O O O O Hf Hf O O O Hf O Hf O O O Hf Hf O O Hf O O Hf O Hf O O O Hf Hf O O O O O O Hf O O O O O O O O O O O Be Be Be O Sr O O O Be O Be O Sr O Be", "tags": "0110111011010100010100100010011100100001110011011111110100010000010011112111221212211112112211111122211222221222112122222212122111112212221211111111111111111111", "positions_angstrom": [[2.528, 2.356, 7.828], [2.829, 8.109, 11.046], [9.553, 0.82, 10.397], [9.384, 2.866, 5.555], [2.965, 2.815, 11.98], [0.531, 4.644, 12.116], [8.771, 0.03, 17.008], [5.701, 1.542, 8.213], [5.216, 2.057, 10.953], [1.667, 7.944, 9.95], [9.777, 0.232, 5.825], [0.791, 6.732, 10.487], [1.121, 2.605, 8.602], [0.416, 0.396, 13.879], [4.651, 5.591, 5.285], [5.046, 5.304, 8.44], [5.757, 1.38, 6.6], [9.955, 9.878, 9.784], [10.267, 6.33, 7.641], [3.674, 9.602, 15.73], [6.161, 8.542, 7.943], [0.676, 4.146, 8.445], [4.493, 9.109, 12.751], [8.3, 8.687, 6.273], [2.06, 7.514, 8.426], [2.782, 2.344, 6.209], [3.035, 0.298, 11.254], [6.246, 7.569, 5.5], [6.214, 5.723, 7.408], [9.178, 8.796, 10.674], [0.996, 9.431, 9.868], [10.25, 5.761, 11.216], [2.756, 3.814, 5.521], [6.211, 10.37, 6.126], [7.511, 2.306, 9.846], [10.495, 1.789, 7.761], [9.468, 9.701, 8.279], [2.093, 6.323, 6.116], [4.251, 1.66, 5.987], [4.777, 9.313, 10.008], [1.349, 2.086, 10.092], [6.8, 7.904, 10.617], [6.706, 8.83, 6.446], [8.045, 3.649, 6.142], [3.795, 9.386, 11.312], [6.341, 8.495, 15.177], [3.29, 5.213, 6.104], [7.904, 8.674, 13.006], [0.919, 1.148, 12.507], [4.942, 6.629, 9.403], [4.566, 2.726, 12.314], [5.541, 4.036, 9.317], [7.244, 0.002, 11.29], [9.262, 6.559, 12.169], [1.117, 7.121, 7.155], [8.148, 1.37, 11.0], [1.428, 1.684, 5.561], [7.371, 4.934, 5.313], [9.78, 4.975, 8.407], [2.054, 1.575, 11.448], [6.162, 5.963, 5.802], [6.855, 2.518, 6.165], [9.676, 9.382, 6.709], [8.59, 4.231, 7.582], [10.389, 1.69, 6.129], [5.668, 8.105, 9.42], [3.717, 4.89, 7.634], [0.492, 8.458, 6.463], [7.784, 8.954, 11.446], [9.32, 5.163, 9.968], [5.93, 2.464, 9.541], [0.411, 4.552, 13.775], [3.517, 9.074, 22.715], [7.21, 9.059, 16.971], [9.063, 8.374, 15.854], [3.303, 7.121, 15.755], [1.768, 2.674, 22.284], [1.768, 7.923, 22.282], [3.136, 2.431, 15.066], [7.02, 6.634, 22.651], [5.487, 8.519, 17.932], [3.517, 5.259, 21.184], [5.268, 7.922, 22.283], [1.672, 0.714, 14.96], [6.72, 4.09, 15.127], [4.958, 4.772, 17.881], [7.292, 5.558, 19.021], [0.022, 0.009, 21.184], [6.165, 0.26, 16.517], [9.963, 2.753, 18.307], [0.016, 3.824, 22.708], [5.267, 9.389, 20.895], [8.685, 1.3, 18.615], [9.524, 7.606, 14.039], [5.58, 6.646, 18.582], [3.434, 8.786, 17.637], [5.325, 1.12, 18.072], [3.776, 10.369, 18.792], [0.019, 6.635, 22.651], [3.519, 1.384, 22.657], [1.769, 4.138, 20.893], [4.522, 8.098, 14.499], [3.417, 5.385, 16.699], [8.77, 9.393, 20.891], [1.77, 1.412, 20.703], [8.771, 6.664, 20.696], [8.768, 2.672, 22.277], [0.019, 9.076, 22.708], [10.071, 9.12, 17.57], [7.015, 3.823, 22.704], [5.265, 1.41, 20.697], [7.019, 1.383, 22.648], [6.884, 4.35, 17.124], [10.421, 4.437, 17.574], [5.268, 6.661, 20.699], [8.569, 7.995, 18.346], [5.266, 2.673, 22.278], [8.767, 4.141, 20.889], [8.774, 1.413, 20.695], [0.018, 5.258, 21.182], [1.771, 6.66, 20.699], [7.018, 0.006, 21.182], [0.282, 9.29, 13.784], [3.518, 3.826, 22.71], [3.529, 6.862, 18.356], [7.017, 5.258, 21.182], [3.518, 0.008, 21.188], [10.262, 10.455, 19.04], [4.049, 4.256, 15.153], [5.448, 6.316, 14.142], [1.815, 4.434, 17.085], [6.523, 6.466, 16.716], [1.771, 9.387, 20.891], [8.769, 7.925, 22.279], [6.988, 0.084, 19.02], [3.518, 6.633, 22.654], [0.018, 1.384, 22.654], [5.266, 4.139, 20.888], [1.508, 9.184, 16.93], [7.019, 9.074, 22.708], [3.963, 2.0, 16.786], [10.15, 5.748, 18.953], [6.946, 2.547, 18.039], [9.378, 3.893, 14.005], [0.344, 6.054, 14.402], [2.167, 9.973, 15.727], [9.135, 2.427, 13.528], [8.277, 4.739, 14.906], [1.478, 3.526, 14.419], [6.83, 0.416, 14.066], [8.796, 4.677, 16.47], [8.159, 2.179, 12.377], [9.53, 1.136, 14.263], [5.357, 4.641, 14.29], [5.297, 4.093, 12.724], [6.71, 6.768, 15.146], [4.551, 1.792, 13.691], [6.958, 5.771, 12.102], [8.005, 6.238, 14.441], [8.744, 6.581, 19.117]]}, "structure_after_r2SCAN": {"cell_angstrom": [10.5, 10.5, 28.0], "elements": "O O O O O O O O O Si O O Si Si O Si Si Si O O O O O O O Si O O O O O Si O O O O O O O O O O Si Si Si O Si O O O Si O O O Si Si O O Si Si Si O Si O Si Si O O Si O Si Si O Hf O O Hf Hf Hf O O Hf Hf O O O O Hf O O O O Hf Hf Hf Hf Hf O O O O Hf Hf O O O Hf O Hf O O O Hf Hf O O Hf O O Hf O Hf O O O Hf Hf O O O O O O Hf O O O O O O O O O O O Be Be Be O Sr O O O Be O Be O Sr O Be", "tags": "0110111011010100010100100010011100100001110011011111110100010000010011112111221212211112112211111122211222221222112122222212122111112212221211111111111111111111", "positions_angstrom": [[2.528, 2.356, 7.828], [2.798, 8.074, 11.042], [9.496, 0.794, 10.392], [9.384, 2.866, 5.555], [2.864, 2.742, 12.005], [0.419, 4.596, 12.067], [8.54, -0.14, 16.898], [5.701, 1.542, 8.213], [5.108, 2.008, 10.885], [1.631, 7.912, 9.954], [9.777, 0.232, 5.825], [0.752, 6.694, 10.474], [1.121, 2.605, 8.602], [0.294, 0.319, 13.83], [4.651, 5.591, 5.285], [5.046, 5.304, 8.44], [5.757, 1.38, 6.6], [9.917, 9.851, 9.798], [10.267, 6.33, 7.641], [3.486, 9.482, 15.617], [6.161, 8.542, 7.943], [0.676, 4.146, 8.445], [4.488, 9.104, 12.682], [8.3, 8.687, 6.273], [2.06, 7.514, 8.426], [2.782, 2.344, 6.209], [2.968, 0.261, 11.214], [6.246, 7.569, 5.5], [6.214, 5.723, 7.408], [9.122, 8.752, 10.644], [0.955, 9.395, 9.885], [10.177, 5.743, 11.19], [2.756, 3.814, 5.521], [6.211, 10.37, 6.126], [7.47, 2.317, 9.858], [10.495, 1.789, 7.761], [9.468, 9.701, 8.279], [2.093, 6.323, 6.116], [4.251, 1.66, 5.987], [4.706, 9.3, 9.945], [1.303, 2.058, 10.079], [6.739, 7.859, 10.585], [6.706, 8.83, 6.446], [8.045, 3.649, 6.142], [3.755, 9.37, 11.271], [6.155, 8.383, 15.081], [3.29, 5.213, 6.104], [7.82, 8.671, 12.964], [0.81, 1.042, 12.444], [4.888, 6.63, 9.374], [4.478, 2.639, 12.274], [5.539, 4.043, 9.32], [7.162, -0.061, 11.152], [9.156, 6.539, 12.101], [1.117, 7.121, 7.155], [8.069, 1.311, 10.975], [1.428, 1.684, 5.561], [7.371, 4.934, 5.313], [9.78, 4.975, 8.407], [1.966, 1.511, 11.44], [6.162, 5.963, 5.802], [6.855, 2.518, 6.165], [9.676, 9.382, 6.709], [8.59, 4.231, 7.582], [10.389, 1.69, 6.129], [5.622, 8.098, 9.398], [3.717, 4.89, 7.634], [0.492, 8.458, 6.463], [7.72, 8.914, 11.401], [9.27, 5.149, 9.934], [5.894, 2.462, 9.539], [0.253, 4.469, 13.721], [3.273, 8.874, 22.577], [6.985, 8.896, 16.917], [8.872, 8.233, 15.771], [3.12, 7.009, 15.624], [1.524, 2.473, 22.147], [1.524, 7.722, 22.144], [2.99, 2.325, 14.968], [6.776, 6.433, 22.513], [5.255, 8.349, 17.849], [3.273, 5.058, 21.046], [5.024, 7.721, 22.145], [1.546, 0.627, 14.892], [6.55, 4.014, 15.008], [4.77, 4.638, 17.686], [7.064, 5.371, 18.88], [-0.223, -0.192, 21.046], [5.927, 0.101, 16.443], [9.735, 2.569, 18.112], [-0.228, 3.624, 22.57], [5.022, 9.188, 20.757], [8.451, 1.142, 18.492], [9.393, 7.528, 13.991], [5.35, 6.474, 18.463], [3.221, 8.626, 17.507], [5.096, 0.979, 17.989], [3.541, 10.21, 18.656], [-0.225, 6.434, 22.513], [3.275, 1.184, 22.519], [1.524, 3.938, 20.755], [4.353, 7.999, 14.392], [3.202, 5.267, 16.555], [8.526, 9.192, 20.753], [1.526, 1.211, 20.565], [8.527, 6.463, 20.559], [8.524, 2.471, 22.14], [-0.225, 8.876, 22.571], [9.867, 8.965, 17.473], [6.771, 3.622, 22.566], [5.02, 1.209, 20.559], [6.775, 1.182, 22.51], [6.707, 4.209, 17.02], [10.232, 4.256, 17.425], [5.024, 6.46, 20.562], [8.387, 7.813, 18.246], [5.022, 2.472, 22.14], [8.523, 3.941, 20.752], [8.529, 1.212, 20.557], [-0.227, 5.057, 21.045], [1.526, 6.46, 20.562], [6.774, -0.194, 21.044], [0.164, 9.211, 13.73], [3.274, 3.625, 22.573], [3.301, 6.693, 18.21], [6.773, 5.058, 21.045], [3.274, -0.193, 21.05], [10.028, 10.302, 18.914], [3.864, 4.159, 14.996], [5.282, 6.228, 14.027], [1.638, 4.269, 16.961], [6.356, 6.369, 16.608], [1.527, 9.186, 20.753], [8.525, 7.724, 22.141], [6.758, -0.101, 18.885], [3.274, 6.433, 22.517], [-0.226, 1.183, 22.517], [5.021, 3.939, 20.75], [1.3, 9.056, 16.807], [6.774, 8.874, 22.57], [3.779, 1.898, 16.68], [9.919, 5.523, 18.825], [6.733, 2.392, 17.909], [9.206, 3.836, 13.903], [0.202, 5.969, 14.357], [1.988, 9.857, 15.64], [8.987, 2.349, 13.516], [8.091, 4.671, 14.814], [1.282, 3.411, 14.348], [6.669, 0.3, 14.067], [8.61, 4.581, 16.353], [8.012, 2.058, 12.378], [9.431, 1.075, 14.234], [5.198, 4.564, 14.189], [5.194, 4.018, 12.631], [6.536, 6.686, 15.044], [4.481, 1.69, 13.627], [6.852, 5.69, 12.056], [7.838, 6.169, 14.322], [8.527, 6.387, 18.989]]}, "run_times": ["melt and quench of 2 cells with the learned potential PET-MAD, 64 runs (160 atoms): 2,404 to 5,234 s each on 4 vCPUs (AMD EPYC, Intel Xeon).", "r²SCAN relaxation, 128 runs (160 atoms): 104 to 851 s each on 16 vCPUs (AMD EPYC, Intel Xeon).", "HSE06 single point, 4 runs (160 atoms): 372 to 573 s each on 16 vCPUs (AMD EPYC, Intel Xeon)."]}